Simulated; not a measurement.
{"material": "amorphous Ge₀.₉Tb₀.₁O₁.₉₅ on GaN", "family": "amorphous insulators on GaN and silicon carbide", "design": {"channel": "GaN", "host": "Ge", "guest": "Tb", "share": 0.1, "nitrogen": 0}, "what": "one periodic stack of amorphous Ge₀.₉Tb₀.₁O₁.₉₅ and GaN(0001), with two interfaces", "formula": "Ga120Tb4Ge36H18N120O87", "method": "Quenched from the melt with the learned potential PET-MAD, and partly relaxed in r²SCAN (our DFT code) with the channel's inner planes held. The barriers use this stack's line-up, HSE06 edges for the channel, and dielectric-dependent PBE0 edges for the vibrating glass. The channel is two mirrored halves, whose backs are capped with hydrogen and face each other across a gap.", "check_against_measurements": {"summary": "Barriers for holes were compared with 18 photoemission values from three groups, mostly of simple oxides on GaN. A change of insulator within one group's values was 0.63 eV off, against 1.03 eV for predicting no change, but among the metal oxides alone it was hardly better than predicting no change. Barriers for electrons failed the same check (1.6 eV off, no better than no change), and oxynitrides, the interface's own dipole and the other properties are unchecked.", "properties": {"barrier for holes": {"bar": "missed, with an error in a change of 0.63 eV, where 0.5 was allowed and predicting no change gives 1.03", "least_change_taken_as_resolved": "0.65 eV"}}, "failed": {"barrier for electrons": "an error in a change of 1.63 eV, against a bar of 0.50 and 1.60 for predicting no change"}}, "known_limit": "Against 12 measured cases on GaN and SiC, ten of this method's conduction edges were within about 0.8 eV, as often high as low. MgO's was about 3 eV too low, and that of an oxide of Al and Ti 1.5 eV too high. So a change in the barrier for electrons between insulators was no better than predicting none. Where our DFT code holds a lanthanide's 4f shell in the core, it uses pslibrary's PAW files with an added f projector. That projector was set by agreement with VASP, so a repeat in VASP isn't wholly independent.", "caveats": ["The learned potential treated Tb as Y. DFT has Tb with its 4f shell in the core, so the edges leave out any 4f levels.", "By our own rule, a cell is partly crystallised if its cations' strongest Bragg peak is over half a perfect crystal's. Glassy ones have 0.15 to 0.4 of it, and some lie between.", "The hybrid's gaps of these glasses can miss those of real films by about 2 eV either way. Silica's is 9.9 eV against a measured 8.9 (Afanas'ev and Stesmans, 2000), and MgO's barriers on GaN are 2.3 eV for holes and 0.1 for electrons, against a measured 1.2 and 2.8 (Supardan and colleagues, 2019)."], "quench_ps": 14.1, "partly_crystallised": false, "strongest_bragg_peak_of_the_cations": 0.174, "barriers_ev": {"electrons": 0.92, "holes": 2.397}, "r2scan_gap_at_one_k_point_ev": 2.365, "largest_force_left_ev_angstrom": 0.046, "structure_from_learned_potential": {"lattice_angstrom": [[9.567, 5.524, 0.0], [-9.567, 5.524, 0.0], [0.0, 0.0, 47.805]], "sites_fractional": [["Ga", 0.0059, 0.4995, 0.5868], ["Ga", 0.1678, 0.8327, 0.5869], ["Ga", 0.0009, 0.9982, 0.5852], ["Ga", 0.1673, 0.3314, 0.5849], ["Ga", 0.336, 0.6718, 0.5853], ["Ga", 0.334, 0.1665, 0.5865], ["Ga", 0.5002, 0.5026, 0.5871], ["Ga", 0.6683, 0.8355, 0.5865], ["Ga", 0.5002, 0.0021, 0.5879], ["Ga", 0.6677, 0.3389, 0.5888], ["Ga", 0.8382, 0.669, 0.5869], ["Ga", 0.8334, 0.1637, 0.5879], ["N", 0.1676, 0.6672, 0.5729], ["N", 0.3339, 0.0004, 0.5736], ["N", 0.1672, 0.1662, 0.5728], ["N", 0.3326, 0.5006, 0.5731], ["N", 0.5033, 0.8388, 0.5728], ["N", 0.5001, 0.3356, 0.5738], ["N", 0.6689, 0.6676, 0.5739], ["N", 0.8344, 0.0, 0.5728], ["N", 0.6692, 0.1716, 0.575], ["N", 0.838, 0.5004, 0.5742], ["N", 0.0028, 0.8327, 0.5728], ["N", 0.9995, 0.3295, 0.5736], ["Ga", 0.1666, 0.6668, 0.5325], ["Ga", 0.3336, 0.9998, 0.5329], ["Ga", 0.1669, 0.1664, 0.5322], ["Ga", 0.3336, 0.5002, 0.5324], ["Ga", 0.5008, 0.8349, 0.5325], ["Ga", 0.5004, 0.3337, 0.5331], ["Ga", 0.6671, 0.6669, 0.533], ["Ga", 0.8331, 0.0002, 0.5325], ["Ga", 0.6671, 0.1676, 0.5337], ["Ga", 0.8337, 0.4996, 0.5332], ["Ga", 0.0005, 0.8328, 0.5324], ["Ga", 0.9992, 0.3324, 0.5327], ["N", 0.0, 0.5, 0.5192], ["N", 0.1667, 0.8333, 0.5192], ["N", 0.0, 0.0, 0.5192], ["N", 0.1667, 0.3333, 0.5192], ["N", 0.3333, 0.6667, 0.5192], ["N", 0.3333, 0.1667, 0.5192], ["N", 0.5, 0.5, 0.5192], ["N", 0.6667, 0.8333, 0.5192], ["N", 0.5, 0.0, 0.5192], ["N", 0.6667, 0.3333, 0.5192], ["N", 0.8333, 0.6667, 0.5192], ["N", 0.8333, 0.1667, 0.5192], ["Ga", 0.0, 0.5, 0.4783], ["Ga", 0.1667, 0.8333, 0.4783], ["Ga", 0.0, 0.0, 0.4783], ["Ga", 0.1667, 0.3333, 0.4783], ["Ga", 0.3333, 0.6667, 0.4783], ["Ga", 0.3333, 0.1667, 0.4783], ["Ga", 0.5, 0.5, 0.4783], ["Ga", 0.6667, 0.8333, 0.4783], ["Ga", 0.5, 0.0, 0.4783], ["Ga", 0.6667, 0.3333, 0.4783], ["Ga", 0.8333, 0.6667, 0.4783], ["Ga", 0.8333, 0.1667, 0.4783], ["N", 0.1667, 0.6667, 0.4649], ["N", 0.3333, 1.0, 0.4649], ["N", 0.1667, 0.1667, 0.4649], ["N", 0.3333, 0.5, 0.4649], ["N", 0.5, 0.8333, 0.4649], ["N", 0.5, 0.3333, 0.4649], ["N", 0.6667, 0.6667, 0.4649], ["N", 0.8333, 1.0, 0.4649], ["N", 0.6667, 0.1667, 0.4649], ["N", 0.8333, 0.5, 0.4649], ["N", 0.0, 0.8333, 0.4649], ["N", 1.0, 0.3333, 0.4649], ["Ga", 0.1667, 0.6667, 0.4239], ["Ga", 0.3333, 1.0, 0.4239], ["Ga", 0.1667, 0.1667, 0.4239], ["Ga", 0.3333, 0.5, 0.4239], ["Ga", 0.5, 0.8333, 0.4239], ["Ga", 0.5, 0.3333, 0.4239], ["Ga", 0.6667, 0.6667, 0.4239], ["Ga", 0.8333, 1.0, 0.4239], ["Ga", 0.6667, 0.1667, 0.4239], ["Ga", 0.8333, 0.5, 0.4239], ["Ga", 0.0, 0.8333, 0.4239], ["Ga", 1.0, 0.3333, 0.4239], ["N", 0.0, 0.5, 0.4105], ["N", 0.1667, 0.8333, 0.4105], ["N", 0.0, 0.0, 0.4105], ["N", 0.1667, 0.3333, 0.4105], ["N", 0.3333, 0.6667, 0.4105], ["N", 0.3333, 0.1667, 0.4105], ["N", 0.5, 0.5, 0.4105], ["N", 0.6667, 0.8333, 0.4105], ["N", 0.5, 0.0, 0.4105], ["N", 0.6667, 0.3333, 0.4105], ["N", 0.8333, 0.6667, 0.4105], ["N", 0.8333, 0.1667, 0.4105], ["Ga", 0.0, 0.5, 0.3696], ["Ga", 0.1667, 0.8333, 0.3696], ["Ga", 0.0, 0.0, 0.3696], ["Ga", 0.1667, 0.3333, 0.3696], ["Ga", 0.3333, 0.6667, 0.3696], ["Ga", 0.3333, 0.1667, 0.3696], ["Ga", 0.5, 0.5, 0.3696], ["Ga", 0.6667, 0.8333, 0.3696], ["Ga", 0.5, 0.0, 0.3696], ["Ga", 0.6667, 0.3333, 0.3696], ["Ga", 0.8333, 0.6667, 0.3696], ["Ga", 0.8333, 0.1667, 0.3696], ["N", 0.1667, 0.6667, 0.3562], ["N", 0.3333, 1.0, 0.3562], ["N", 0.1667, 0.1667, 0.3562], ["N", 0.3333, 0.5, 0.3562], ["N", 0.5, 0.8333, 0.3562], ["N", 0.5, 0.3333, 0.3562], ["N", 0.6667, 0.6667, 0.3562], ["N", 0.8333, 1.0, 0.3562], ["N", 0.6667, 0.1667, 0.3562], ["N", 0.8333, 0.5, 0.3562], ["N", 0.0, 0.8333, 0.3562], ["N", 1.0, 0.3333, 0.3562], ["H", 0.3333, 1.0, 0.3349], ["H", 0.1667, 0.1667, 0.3349], ["H", 0.3333, 0.5, 0.3349], ["H", 0.5, 0.8333, 0.3349], ["H", 0.6667, 0.6667, 0.3349], ["H", 0.6667, 0.1667, 0.3349], ["H", 0.8333, 0.5, 0.3349], ["H", 0.0, 0.8333, 0.3349], ["H", 1.0, 0.3333, 0.3349], ["Ga", 0.0047, 0.4976, 0.0006], ["Ga", 0.1629, 0.827, 0.0002], ["Ga", 0.0028, 0.9956, 0.9995], ["Ga", 0.1722, 0.3356, 0.0003], ["Ga", 0.3391, 0.6698, 0.0016], ["Ga", 0.3356, 0.1677, 0.9996], ["Ga", 0.5013, 0.4974, 0.0017], ["Ga", 0.6664, 0.8331, 0.9986], ["Ga", 0.5004, 0.0074, 0.9998], ["Ga", 0.673, 0.3322, 0.9976], ["Ga", 0.8329, 0.6678, 0.0022], ["Ga", 0.8328, 0.1623, 0.0001], ["N", 0.1691, 0.6659, 0.0141], ["N", 0.3266, 0.9964, 0.0128], ["N", 0.1681, 0.1672, 0.0128], ["N", 0.3369, 0.5012, 0.0146], ["N", 0.5041, 0.8411, 0.0129], ["N", 0.5065, 0.3319, 0.0132], ["N", 0.6657, 0.6664, 0.0142], ["N", 0.8357, 0.9964, 0.0126], ["N", 0.6708, 0.1692, 0.0141], ["N", 0.8377, 0.5011, 0.0126], ["N", 0.0007, 0.8296, 0.0146], ["N", 0.0022, 0.3298, 0.0131], ["Ga", 0.1669, 0.6669, 0.0545], ["Ga", 0.3323, 0.9993, 0.0539], ["Ga", 0.1669, 0.1667, 0.0538], ["Ga", 0.3337, 0.5001, 0.0548], ["Ga", 0.5014, 0.8353, 0.0539], ["Ga", 0.5017, 0.3329, 0.0539], ["Ga", 0.6663, 0.6671, 0.0546], ["Ga", 0.8335, 0.9992, 0.0536], ["Ga", 0.6673, 0.1676, 0.0542], ["Ga", 0.8334, 0.4994, 0.0539], ["Ga", 0.0005, 0.8331, 0.0548], ["Ga", 0.0002, 0.3324, 0.0541], ["N", 0.0, 0.5, 0.0677], ["N", 0.1667, 0.8333, 0.0677], ["N", 0.0, 0.0, 0.0677], ["N", 0.1667, 0.3333, 0.0677], ["N", 0.3333, 0.6667, 0.0677], ["N", 0.3333, 0.1667, 0.0677], ["N", 0.5, 0.5, 0.0677], ["N", 0.6667, 0.8333, 0.0677], ["N", 0.5, 0.0, 0.0677], ["N", 0.6667, 0.3333, 0.0677], ["N", 0.8333, 0.6667, 0.0677], ["N", 0.8333, 0.1667, 0.0677], ["Ga", 0.0, 0.5, 0.1087], ["Ga", 0.1667, 0.8333, 0.1087], ["Ga", 0.0, 0.0, 0.1087], ["Ga", 0.1667, 0.3333, 0.1087], ["Ga", 0.3333, 0.6667, 0.1087], ["Ga", 0.3333, 0.1667, 0.1087], ["Ga", 0.5, 0.5, 0.1087], ["Ga", 0.6667, 0.8333, 0.1087], ["Ga", 0.5, 0.0, 0.1087], ["Ga", 0.6667, 0.3333, 0.1087], ["Ga", 0.8333, 0.6667, 0.1087], ["Ga", 0.8333, 0.1667, 0.1087], ["N", 0.1667, 0.6667, 0.122], ["N", 0.3333, 1.0, 0.122], ["N", 0.1667, 0.1667, 0.122], ["N", 0.3333, 0.5, 0.122], ["N", 0.5, 0.8333, 0.122], ["N", 0.5, 0.3333, 0.122], ["N", 0.6667, 0.6667, 0.122], ["N", 0.8333, 1.0, 0.122], ["N", 0.6667, 0.1667, 0.122], ["N", 0.8333, 0.5, 0.122], ["N", 0.0, 0.8333, 0.122], ["N", 1.0, 0.3333, 0.122], ["Ga", 0.1667, 0.6667, 0.163], ["Ga", 0.3333, 1.0, 0.163], ["Ga", 0.1667, 0.1667, 0.163], ["Ga", 0.3333, 0.5, 0.163], ["Ga", 0.5, 0.8333, 0.163], ["Ga", 0.5, 0.3333, 0.163], ["Ga", 0.6667, 0.6667, 0.163], ["Ga", 0.8333, 1.0, 0.163], ["Ga", 0.6667, 0.1667, 0.163], ["Ga", 0.8333, 0.5, 0.163], ["Ga", 0.0, 0.8333, 0.163], ["Ga", 1.0, 0.3333, 0.163], ["N", 0.0, 0.5, 0.1764], ["N", 0.1667, 0.8333, 0.1764], ["N", 0.0, 0.0, 0.1764], ["N", 0.1667, 0.3333, 0.1764], ["N", 0.3333, 0.6667, 0.1764], ["N", 0.3333, 0.1667, 0.1764], ["N", 0.5, 0.5, 0.1764], ["N", 0.6667, 0.8333, 0.1764], ["N", 0.5, 0.0, 0.1764], ["N", 0.6667, 0.3333, 0.1764], ["N", 0.8333, 0.6667, 0.1764], ["N", 0.8333, 0.1667, 0.1764], ["Ga", 0.0, 0.5, 0.2173], ["Ga", 0.1667, 0.8333, 0.2173], ["Ga", 0.0, 0.0, 0.2173], ["Ga", 0.1667, 0.3333, 0.2173], ["Ga", 0.3333, 0.6667, 0.2173], ["Ga", 0.3333, 0.1667, 0.2173], ["Ga", 0.5, 0.5, 0.2173], ["Ga", 0.6667, 0.8333, 0.2173], ["Ga", 0.5, 0.0, 0.2173], ["Ga", 0.6667, 0.3333, 0.2173], ["Ga", 0.8333, 0.6667, 0.2173], ["Ga", 0.8333, 0.1667, 0.2173], ["N", 0.1667, 0.6667, 0.2307], ["N", 0.3333, 1.0, 0.2307], ["N", 0.1667, 0.1667, 0.2307], ["N", 0.3333, 0.5, 0.2307], ["N", 0.5, 0.8333, 0.2307], ["N", 0.5, 0.3333, 0.2307], ["N", 0.6667, 0.6667, 0.2307], ["N", 0.8333, 1.0, 0.2307], ["N", 0.6667, 0.1667, 0.2307], ["N", 0.8333, 0.5, 0.2307], ["N", 0.0, 0.8333, 0.2307], ["N", 1.0, 0.3333, 0.2307], ["H", 0.3333, 1.0, 0.252], ["H", 0.1667, 0.1667, 0.252], ["H", 0.3333, 0.5, 0.252], ["H", 0.5, 0.8333, 0.252], ["H", 0.6667, 0.6667, 0.252], ["H", 0.6667, 0.1667, 0.252], ["H", 0.8333, 0.5, 0.252], ["H", 0.0, 0.8333, 0.252], ["H", 1.0, 0.3333, 0.252], ["Ge", 0.4706, 0.4785, 0.7606], ["O", 0.7461, 0.8475, 0.7466], ["Ge", 0.598, 0.1463, 0.767], ["O", 0.5913, 0.9659, 0.8307], ["O", 0.6964, 0.5931, 0.6753], ["O", 0.2923, 0.1558, 0.7149], ["Ge", 0.9108, 0.9101, 0.8132], ["Ge", 0.7421, 0.2208, 0.9424], ["O", 0.8854, 0.4936, 0.7207], ["O", 0.5077, 0.0791, 0.9653], ["O", 0.3597, 0.2081, 0.9619], ["O", 0.832, 0.4772, 0.6721], ["O", 0.1219, 0.5112, 0.7215], ["O", 0.304, 0.0154, 0.9187], ["O", 0.8338, 0.5569, 0.8662], ["Ge", 0.0374, 0.2198, 0.7867], ["O", 0.1364, 0.3055, 0.8162], ["O", 0.3348, 0.9758, 0.8433], ["Ge", 0.1039, 0.4175, 0.6466], ["O", 0.6891, 0.2776, 0.8675], ["O", 0.5334, 0.1439, 0.8005], ["Ge", 0.3043, 0.9252, 0.76], ["O", 0.7976, 0.6756, 0.7243], ["O", 0.8539, 0.6724, 0.6253], ["O", 0.1279, 0.2117, 0.7569], ["O", 0.5513, 0.7806, 0.8759], ["O", 0.4559, 0.0586, 0.7439], ["Ge", 0.3674, 0.6426, 0.7987], ["Tb", 0.6848, 0.7734, 0.6995], ["Ge", 0.4538, 0.1434, 0.9361], ["O", 0.7844, 0.0612, 0.8765], ["Ge", 0.3103, 0.3538, 0.8237], ["O", 0.2405, 0.5743, 0.7727], ["O", 0.6544, 0.3763, 0.6261], ["Tb", 0.3585, 0.5985, 0.8745], ["Ge", 0.445, 0.2584, 0.6953], ["O", 0.6752, 0.6252, 0.9139], ["O", 0.1703, 0.3221, 0.6261], ["Ge", 0.0109, 0.9724, 0.6572], ["O", 0.3528, 0.8671, 0.7904], ["O", 0.0338, 0.9713, 0.9633], ["O", 0.5073, 0.7047, 0.6736], ["Ge", 0.2289, 0.052, 0.8397], ["Tb", 0.3351, 0.6724, 0.7025], ["O", 0.3431, 0.8755, 0.6744], ["O", 0.9805, 0.974, 0.6226], ["O", 0.797, 0.4147, 0.8124], ["O", 0.4125, 0.3001, 0.7638], ["O", 0.8455, 0.1478, 0.6265], ["O", 0.5335, 0.7588, 0.7846], ["O", 0.6437, 0.5545, 0.7723], ["O", 0.4862, 0.5169, 0.6257], ["O", 0.1171, 0.7775, 0.9601], ["Ge", 0.6508, 0.6612, 0.9471], ["O", 0.7781, 0.8567, 0.838], ["O", 0.3273, 0.657, 0.8321], ["O", 0.1863, 0.5919, 0.9167], ["O", 0.2239, 0.372, 0.962], ["Ge", 0.7495, 0.5277, 0.645], ["O", 0.5121, 0.1645, 0.6789], ["O", 0.3964, 0.4887, 0.7957], ["Ge", 0.6038, 0.8719, 0.7561], ["O", 0.4899, 0.3147, 0.9196], ["Ge", 0.7515, 0.5151, 0.7039], ["Ge", 0.2658, 0.2515, 0.6467], ["O", 0.3738, 0.4364, 0.8545], ["O", 0.5103, 0.0384, 0.6252], ["O", 0.1994, 0.0003, 0.7652], ["Ge", 0.2559, 0.1667, 0.7501], ["O", 0.127, 0.1416, 0.6687], ["O", 0.9123, 0.0516, 0.7964], ["O", 0.3188, 0.2017, 0.8184], ["O", 0.5859, 0.3825, 0.7153], ["O", 0.94, 0.6365, 0.9235], ["O", 0.7198, 0.3165, 0.759], ["O", 0.8645, 0.3118, 0.9137], ["O", 0.0678, 0.9326, 0.8258], ["O", 0.2675, 0.5098, 0.6645], ["O", 0.646, 0.8028, 0.9607], ["O", 0.0196, 0.8997, 0.9106], ["O", 0.6583, 0.842, 0.6249], ["Ge", 0.1249, 0.5988, 0.7524], ["O", 0.3999, 0.3477, 0.6708], ["Ge", 0.356, 0.339, 0.937], ["O", 0.8441, 0.9407, 0.6705], ["O", 0.4467, 0.559, 0.7323], ["Ge", 0.9851, 0.8182, 0.9436], ["Ge", 0.6733, 0.9124, 0.8558], ["O", 0.6035, 0.1557, 0.9178], ["Ge", 0.1787, 0.0581, 0.9067], ["O", 0.058, 0.8596, 0.6737], ["Ge", 0.813, 0.2294, 0.8803], ["Ge", 0.4274, 0.6156, 0.643], ["Ge", 0.1699, 0.803, 0.6596], ["Ge", 0.865, 0.4011, 0.781], ["O", 0.0466, 0.491, 0.9628], ["O", 0.3615, 0.4942, 0.919], ["O", 0.6801, 0.0452, 0.7663], ["O", 0.9837, 0.5763, 0.7722], ["Ge", 0.4993, 0.0224, 0.6607], ["O", 0.5156, 0.5013, 0.9627], ["O", 0.8219, 0.697, 0.9631], ["O", 0.6435, 0.0045, 0.6711], ["O", 0.1233, 0.6462, 0.678], ["O", 0.1987, 0.1037, 0.8714], ["O", 0.8899, 0.7853, 0.7873], ["Tb", 0.7234, 0.4633, 0.905], ["Ge", 0.0718, 0.6199, 0.9387], ["Ge", 0.4549, 0.9849, 0.8187], ["O", 0.0339, 0.4887, 0.6246], ["O", 0.8118, 0.141, 0.9622], ["Ge", 0.7753, 0.7128, 0.7599], ["O", 0.9585, 0.3142, 0.7761], ["O", 0.2247, 0.774, 0.7389], ["Ge", 0.8293, 0.4233, 0.8479], ["O", 0.7273, 0.3564, 0.9597], ["O", 0.1793, 0.8279, 0.6248], ["O", 0.3527, 0.6905, 0.623], ["O", 0.5264, 0.8344, 0.7234], ["O", 0.1985, 0.2123, 0.9201], ["Ge", 0.7506, 0.993, 0.6448], ["O", 0.3417, 0.6765, 0.9636], ["Ge", 0.2594, 0.528, 0.9434], ["O", 0.312, 0.1609, 0.6245], ["O", 0.943, 0.356, 0.857], ["O", 0.9922, 0.3489, 0.6757], ["Ge", 0.987, 0.4865, 0.6932]]}, "structure_after_r2scan": {"lattice_angstrom": [[9.567, 5.524, 0.0], [-9.567, 5.524, 0.0], [0.0, 0.0, 47.805]], "sites_fractional": [["Ga", 0.0037, 0.4989, 0.5867], ["Ga", 0.1662, 0.8318, 0.5867], ["Ga", 0.9988, 0.9971, 0.5852], ["Ga", 0.1655, 0.3308, 0.5847], ["Ga", 0.3344, 0.6711, 0.585], ["Ga", 0.332, 0.1657, 0.5866], ["Ga", 0.4983, 0.502, 0.5872], ["Ga", 0.6666, 0.8351, 0.5863], ["Ga", 0.4986, 0.002, 0.5875], ["Ga", 0.6656, 0.3384, 0.5888], ["Ga", 0.8361, 0.6686, 0.5873], ["Ga", 0.8317, 0.163, 0.5878], ["N", 0.166, 0.6665, 0.5728], ["N", 0.3319, 0.9999, 0.5735], ["N", 0.1652, 0.1654, 0.5729], ["N", 0.3311, 0.4998, 0.5731], ["N", 0.5016, 0.8385, 0.5727], ["N", 0.498, 0.3349, 0.574], ["N", 0.667, 0.667, 0.574], ["N", 0.8327, 0.9997, 0.5727], ["N", 0.6677, 0.1714, 0.575], ["N", 0.8362, 0.5003, 0.5743], ["N", 0.0009, 0.8318, 0.5729], ["N", 0.998, 0.3291, 0.5736], ["Ga", 0.1663, 0.6668, 0.5324], ["Ga", 0.3333, 0.9998, 0.5328], ["Ga", 0.1666, 0.1663, 0.5322], ["Ga", 0.3335, 0.5001, 0.5323], ["Ga", 0.5007, 0.8349, 0.5324], ["Ga", 0.5001, 0.3337, 0.5331], ["Ga", 0.667, 0.6669, 0.533], ["Ga", 0.833, 0.0002, 0.5324], ["Ga", 0.6669, 0.1677, 0.5336], ["Ga", 0.8335, 0.4998, 0.5333], ["Ga", 0.0001, 0.8326, 0.5325], ["Ga", 0.9991, 0.3324, 0.5326], ["N", 0.0, 0.5, 0.5192], ["N", 0.1667, 0.8333, 0.5192], ["N", 0.0, 0.0, 0.5192], ["N", 0.1667, 0.3333, 0.5192], ["N", 0.3333, 0.6667, 0.5192], ["N", 0.3333, 0.1667, 0.5192], ["N", 0.5, 0.5, 0.5192], ["N", 0.6667, 0.8333, 0.5192], ["N", 0.5, 0.0, 0.5192], ["N", 0.6667, 0.3333, 0.5192], ["N", 0.8333, 0.6667, 0.5192], ["N", 0.8333, 0.1667, 0.5192], ["Ga", 0.0, 0.5, 0.4783], ["Ga", 0.1667, 0.8333, 0.4783], ["Ga", 0.0, 0.0, 0.4783], ["Ga", 0.1667, 0.3333, 0.4783], ["Ga", 0.3333, 0.6667, 0.4783], ["Ga", 0.3333, 0.1667, 0.4783], ["Ga", 0.5, 0.5, 0.4783], ["Ga", 0.6667, 0.8333, 0.4783], ["Ga", 0.5, 0.0, 0.4783], ["Ga", 0.6667, 0.3333, 0.4783], ["Ga", 0.8333, 0.6667, 0.4783], ["Ga", 0.8333, 0.1667, 0.4783], ["N", 0.1667, 0.6667, 0.4649], ["N", 0.3333, 1.0, 0.4649], ["N", 0.1667, 0.1667, 0.4649], ["N", 0.3333, 0.5, 0.4649], ["N", 0.5, 0.8333, 0.4649], ["N", 0.5, 0.3333, 0.4649], ["N", 0.6667, 0.6667, 0.4649], ["N", 0.8333, 1.0, 0.4649], ["N", 0.6667, 0.1667, 0.4649], ["N", 0.8333, 0.5, 0.4649], ["N", 0.0, 0.8333, 0.4649], ["N", 1.0, 0.3333, 0.4649], ["Ga", 0.1667, 0.6667, 0.4239], ["Ga", 0.3333, 1.0, 0.4239], ["Ga", 0.1667, 0.1667, 0.4239], ["Ga", 0.3333, 0.5, 0.4239], ["Ga", 0.5, 0.8333, 0.4239], ["Ga", 0.5, 0.3333, 0.4239], ["Ga", 0.6667, 0.6667, 0.4239], ["Ga", 0.8333, 1.0, 0.4239], ["Ga", 0.6667, 0.1667, 0.4239], ["Ga", 0.8333, 0.5, 0.4239], ["Ga", 0.0, 0.8333, 0.4239], ["Ga", 1.0, 0.3333, 0.4239], ["N", 0.0, 0.5, 0.4105], ["N", 0.1667, 0.8333, 0.4105], ["N", 0.0, 0.0, 0.4105], ["N", 0.1667, 0.3333, 0.4105], ["N", 0.3333, 0.6667, 0.4105], ["N", 0.3333, 0.1667, 0.4105], ["N", 0.5, 0.5, 0.4105], ["N", 0.6667, 0.8333, 0.4105], ["N", 0.5, 0.0, 0.4105], ["N", 0.6667, 0.3333, 0.4105], ["N", 0.8333, 0.6667, 0.4105], ["N", 0.8333, 0.1667, 0.4105], ["Ga", 0.0, 0.5, 0.3696], ["Ga", 0.1667, 0.8333, 0.3696], ["Ga", 0.0, 0.0, 0.3696], ["Ga", 0.1667, 0.3333, 0.3696], ["Ga", 0.3333, 0.6667, 0.3696], ["Ga", 0.3333, 0.1667, 0.3696], ["Ga", 0.5, 0.5, 0.3696], ["Ga", 0.6667, 0.8333, 0.3696], ["Ga", 0.5, 0.0, 0.3696], ["Ga", 0.6667, 0.3333, 0.3696], ["Ga", 0.8333, 0.6667, 0.3696], ["Ga", 0.8333, 0.1667, 0.3696], ["N", 0.1667, 0.6667, 0.3562], ["N", 0.3333, 1.0, 0.3562], ["N", 0.1667, 0.1667, 0.3562], ["N", 0.3333, 0.5, 0.3562], ["N", 0.5, 0.8333, 0.3562], ["N", 0.5, 0.3333, 0.3562], ["N", 0.6667, 0.6667, 0.3562], ["N", 0.8333, 1.0, 0.3562], ["N", 0.6667, 0.1667, 0.3562], ["N", 0.8333, 0.5, 0.3562], ["N", 0.0, 0.8333, 0.3562], ["N", 1.0, 0.3333, 0.3562], ["H", 0.3333, 1.0, 0.3349], ["H", 0.1667, 0.1667, 0.3349], ["H", 0.3333, 0.5, 0.3349], ["H", 0.5, 0.8333, 0.3349], ["H", 0.6667, 0.6667, 0.3349], ["H", 0.6667, 0.1667, 0.3349], ["H", 0.8333, 0.5, 0.3349], ["H", 0.0, 0.8333, 0.3349], ["H", 1.0, 0.3333, 0.3349], ["Ga", 0.0042, 0.4977, 0.0004], ["Ga", 0.1606, 0.8264, 0.0001], ["Ga", 0.0012, 0.996, 0.9995], ["Ga", 0.1701, 0.3348, 0.001], ["Ga", 0.3384, 0.6705, 0.0015], ["Ga", 0.3338, 0.1679, 0.0002], ["Ga", 0.4991, 0.4975, 0.002], ["Ga", 0.6648, 0.8333, 0.9986], ["Ga", 0.4989, 0.0079, 0.9991], ["Ga", 0.6726, 0.3342, 0.9981], ["Ga", 0.8307, 0.6679, 0.0024], ["Ga", 0.8295, 0.1611, 1.0], ["N", 0.1679, 0.666, 0.0139], ["N", 0.3258, 0.9963, 0.0125], ["N", 0.1664, 0.1667, 0.0131], ["N", 0.3351, 0.5015, 0.0148], ["N", 0.5031, 0.8419, 0.0127], ["N", 0.5051, 0.3324, 0.0133], ["N", 0.664, 0.6666, 0.0143], ["N", 0.8342, 0.9964, 0.0126], ["N", 0.6679, 0.1691, 0.014], ["N", 0.8378, 0.5022, 0.0125], ["N", 0.9995, 0.8299, 0.0146], ["N", 0.9996, 0.3293, 0.0129], ["Ga", 0.1667, 0.6669, 0.0545], ["Ga", 0.3323, 0.9992, 0.0539], ["Ga", 0.1665, 0.1665, 0.0541], ["Ga", 0.3336, 0.5003, 0.055], ["Ga", 0.5013, 0.8355, 0.0538], ["Ga", 0.5015, 0.3331, 0.0541], ["Ga", 0.6661, 0.6672, 0.0547], ["Ga", 0.8333, 0.9992, 0.0537], ["Ga", 0.6667, 0.1673, 0.0541], ["Ga", 0.8335, 0.4997, 0.0539], ["Ga", 0.0004, 0.8332, 0.0548], ["Ga", 0.9996, 0.3323, 0.0541], ["N", 0.0, 0.5, 0.0677], ["N", 0.1667, 0.8333, 0.0677], ["N", 0.0, 0.0, 0.0677], ["N", 0.1667, 0.3333, 0.0677], ["N", 0.3333, 0.6667, 0.0677], ["N", 0.3333, 0.1667, 0.0677], ["N", 0.5, 0.5, 0.0677], ["N", 0.6667, 0.8333, 0.0677], ["N", 0.5, 0.0, 0.0677], ["N", 0.6667, 0.3333, 0.0677], ["N", 0.8333, 0.6667, 0.0677], ["N", 0.8333, 0.1667, 0.0677], ["Ga", 0.0, 0.5, 0.1087], ["Ga", 0.1667, 0.8333, 0.1087], ["Ga", 0.0, 0.0, 0.1087], ["Ga", 0.1667, 0.3333, 0.1087], ["Ga", 0.3333, 0.6667, 0.1087], ["Ga", 0.3333, 0.1667, 0.1087], ["Ga", 0.5, 0.5, 0.1087], ["Ga", 0.6667, 0.8333, 0.1087], ["Ga", 0.5, 0.0, 0.1087], ["Ga", 0.6667, 0.3333, 0.1087], ["Ga", 0.8333, 0.6667, 0.1087], ["Ga", 0.8333, 0.1667, 0.1087], ["N", 0.1667, 0.6667, 0.122], ["N", 0.3333, 1.0, 0.122], ["N", 0.1667, 0.1667, 0.122], ["N", 0.3333, 0.5, 0.122], ["N", 0.5, 0.8333, 0.122], ["N", 0.5, 0.3333, 0.122], ["N", 0.6667, 0.6667, 0.122], ["N", 0.8333, 1.0, 0.122], ["N", 0.6667, 0.1667, 0.122], ["N", 0.8333, 0.5, 0.122], ["N", 0.0, 0.8333, 0.122], ["N", 1.0, 0.3333, 0.122], ["Ga", 0.1667, 0.6667, 0.163], ["Ga", 0.3333, 1.0, 0.163], ["Ga", 0.1667, 0.1667, 0.163], ["Ga", 0.3333, 0.5, 0.163], ["Ga", 0.5, 0.8333, 0.163], ["Ga", 0.5, 0.3333, 0.163], ["Ga", 0.6667, 0.6667, 0.163], ["Ga", 0.8333, 1.0, 0.163], ["Ga", 0.6667, 0.1667, 0.163], ["Ga", 0.8333, 0.5, 0.163], ["Ga", 0.0, 0.8333, 0.163], ["Ga", 1.0, 0.3333, 0.163], ["N", 0.0, 0.5, 0.1764], ["N", 0.1667, 0.8333, 0.1764], ["N", 0.0, 0.0, 0.1764], ["N", 0.1667, 0.3333, 0.1764], ["N", 0.3333, 0.6667, 0.1764], ["N", 0.3333, 0.1667, 0.1764], ["N", 0.5, 0.5, 0.1764], ["N", 0.6667, 0.8333, 0.1764], ["N", 0.5, 0.0, 0.1764], ["N", 0.6667, 0.3333, 0.1764], ["N", 0.8333, 0.6667, 0.1764], ["N", 0.8333, 0.1667, 0.1764], ["Ga", 0.0, 0.5, 0.2173], ["Ga", 0.1667, 0.8333, 0.2173], ["Ga", 0.0, 0.0, 0.2173], ["Ga", 0.1667, 0.3333, 0.2173], ["Ga", 0.3333, 0.6667, 0.2173], ["Ga", 0.3333, 0.1667, 0.2173], ["Ga", 0.5, 0.5, 0.2173], ["Ga", 0.6667, 0.8333, 0.2173], ["Ga", 0.5, 0.0, 0.2173], ["Ga", 0.6667, 0.3333, 0.2173], ["Ga", 0.8333, 0.6667, 0.2173], ["Ga", 0.8333, 0.1667, 0.2173], ["N", 0.1667, 0.6667, 0.2307], ["N", 0.3333, 1.0, 0.2307], ["N", 0.1667, 0.1667, 0.2307], ["N", 0.3333, 0.5, 0.2307], ["N", 0.5, 0.8333, 0.2307], ["N", 0.5, 0.3333, 0.2307], ["N", 0.6667, 0.6667, 0.2307], ["N", 0.8333, 1.0, 0.2307], ["N", 0.6667, 0.1667, 0.2307], ["N", 0.8333, 0.5, 0.2307], ["N", 0.0, 0.8333, 0.2307], ["N", 1.0, 0.3333, 0.2307], ["H", 0.3333, 1.0, 0.252], ["H", 0.1667, 0.1667, 0.252], ["H", 0.3333, 0.5, 0.252], ["H", 0.5, 0.8333, 0.252], ["H", 0.6667, 0.6667, 0.252], ["H", 0.6667, 0.1667, 0.252], ["H", 0.8333, 0.5, 0.252], ["H", 0.0, 0.8333, 0.252], ["H", 1.0, 0.3333, 0.252], ["Ge", 0.461, 0.478, 0.7615], ["O", 0.7347, 0.8411, 0.7473], ["Ge", 0.5852, 0.1409, 0.7683], ["O", 0.5779, 0.9605, 0.8314], ["O", 0.6852, 0.5873, 0.6759], ["O", 0.282, 0.1518, 0.7153], ["Ge", 0.9011, 0.9058, 0.8131], ["Ge", 0.7288, 0.2138, 0.9427], ["O", 0.8702, 0.4787, 0.7208], ["O", 0.5042, 0.0727, 0.9635], ["O", 0.3505, 0.2037, 0.9622], ["O", 0.8244, 0.4762, 0.6723], ["O", 0.1139, 0.5106, 0.7214], ["O", 0.2931, 0.014, 0.9184], ["O", 0.8143, 0.5446, 0.8667], ["Ge", 0.0259, 0.2173, 0.7858], ["O", 0.1229, 0.3103, 0.8149], ["O", 0.3244, 0.9787, 0.8449], ["Ge", 0.0966, 0.415, 0.6466], ["O", 0.6847, 0.2641, 0.8665], ["O", 0.5202, 0.139, 0.8017], ["Ge", 0.2904, 0.9218, 0.7616], ["O", 0.7893, 0.6686, 0.725], ["O", 0.8449, 0.6712, 0.6258], ["O", 0.1157, 0.2083, 0.7561], ["O", 0.5444, 0.7782, 0.8765], ["O", 0.4428, 0.0527, 0.7453], ["Ge", 0.3546, 0.6404, 0.7992], ["Tb", 0.6764, 0.7693, 0.6999], ["Ge", 0.4412, 0.143, 0.9363], ["O", 0.7841, 0.0572, 0.875], ["Ge", 0.2932, 0.3518, 0.824], ["O", 0.2251, 0.5676, 0.7738], ["O", 0.649, 0.3749, 0.6261], ["Tb", 0.3456, 0.599, 0.8757], ["Ge", 0.4341, 0.2537, 0.6956], ["O", 0.6643, 0.6191, 0.9141], ["O", 0.1646, 0.3201, 0.6262], ["Ge", 0.0006, 0.968, 0.657], ["O", 0.3344, 0.8633, 0.7925], ["O", 0.0241, 0.9683, 0.9631], ["O", 0.4992, 0.7038, 0.6735], ["Ge", 0.2145, 0.0498, 0.8406], ["Tb", 0.3261, 0.6761, 0.702], ["O", 0.3331, 0.8704, 0.6736], ["O", 0.971, 0.973, 0.6224], ["O", 0.795, 0.4081, 0.8129], ["O", 0.4005, 0.2988, 0.7642], ["O", 0.8383, 0.1467, 0.6266], ["O", 0.5178, 0.7559, 0.7844], ["O", 0.6339, 0.5514, 0.7734], ["O", 0.4825, 0.5168, 0.6258], ["O", 0.107, 0.7737, 0.96], ["Ge", 0.6417, 0.6573, 0.9471], ["O", 0.7617, 0.8475, 0.8364], ["O", 0.3178, 0.6585, 0.8326], ["O", 0.1817, 0.5966, 0.9165], ["O", 0.217, 0.3696, 0.9627], ["Ge", 0.7403, 0.5256, 0.6454], ["O", 0.4993, 0.1586, 0.679], ["O", 0.3865, 0.488, 0.7967], ["Ge", 0.5935, 0.8688, 0.7561], ["O", 0.4704, 0.3119, 0.9192], ["Ge", 0.741, 0.5084, 0.7044], ["Ge", 0.2567, 0.2468, 0.6468], ["O", 0.3524, 0.4314, 0.8552], ["O", 0.5001, 0.0363, 0.6248], ["O", 0.1873, 0.9993, 0.7658], ["Ge", 0.2454, 0.165, 0.7503], ["O", 0.1178, 0.1367, 0.6687], ["O", 0.9056, 0.0497, 0.7968], ["O", 0.2975, 0.1973, 0.8185], ["O", 0.5747, 0.3769, 0.7155], ["O", 0.928, 0.6292, 0.9233], ["O", 0.7035, 0.3117, 0.76], ["O", 0.8567, 0.2981, 0.9144], ["O", 0.0554, 0.9251, 0.8267], ["O", 0.2598, 0.5086, 0.6644], ["O", 0.6431, 0.8025, 0.9606], ["O", 0.0082, 0.8928, 0.9106], ["O", 0.6508, 0.8413, 0.6246], ["Ge", 0.1146, 0.5949, 0.7526], ["O", 0.3894, 0.3435, 0.671], ["Ge", 0.3392, 0.3346, 0.9374], ["O", 0.8343, 0.9373, 0.6704], ["O", 0.4437, 0.5625, 0.7331], ["Ge", 0.9743, 0.8145, 0.9439], ["Ge", 0.6643, 0.9073, 0.8556], ["O", 0.596, 0.1731, 0.9174], ["Ge", 0.1646, 0.0542, 0.9072], ["O", 0.0477, 0.8557, 0.6737], ["Ge", 0.8128, 0.2249, 0.8804], ["Ge", 0.4204, 0.613, 0.6431], ["Ge", 0.1581, 0.798, 0.6594], ["Ge", 0.8541, 0.3956, 0.7806], ["O", 0.0491, 0.4927, 0.9621], ["O", 0.345, 0.4885, 0.9195], ["O", 0.6682, 0.0408, 0.7672], ["O", 0.9705, 0.5707, 0.7715], ["Ge", 0.4896, 0.0195, 0.6602], ["O", 0.5083, 0.4988, 0.963], ["O", 0.814, 0.6925, 0.9633], ["O", 0.6341, 0.0027, 0.6707], ["O", 0.1122, 0.6436, 0.6785], ["O", 0.181, 0.1013, 0.872], ["O", 0.8838, 0.7837, 0.7871], ["Tb", 0.7077, 0.4508, 0.9061], ["Ge", 0.0637, 0.6196, 0.938], ["Ge", 0.4415, 0.9812, 0.8203], ["O", 0.027, 0.4864, 0.6247], ["O", 0.7979, 0.1326, 0.9624], ["Ge", 0.7658, 0.7072, 0.7604], ["O", 0.9435, 0.3061, 0.7736], ["O", 0.2145, 0.7718, 0.7401], ["Ge", 0.8219, 0.4169, 0.8485], ["O", 0.7243, 0.3554, 0.9601], ["O", 0.1657, 0.8241, 0.6246], ["O", 0.3448, 0.6861, 0.6228], ["O", 0.5207, 0.8357, 0.7231], ["O", 0.1803, 0.2049, 0.9214], ["Ge", 0.7426, 0.9912, 0.6447], ["O", 0.3404, 0.6747, 0.9636], ["Ge", 0.2455, 0.5252, 0.9443], ["O", 0.3049, 0.1581, 0.6245], ["O", 0.9437, 0.3602, 0.8587], ["O", 0.9844, 0.3455, 0.6756], ["Ge", 0.9767, 0.4811, 0.6933]]}, "definitions": "The barrier for holes is the channel's valence edge less the insulator's, and that for electrons is the insulator's conduction edge less the channel's. By our own rule, the glass's valence edge passes over one filled level for every 20 anions, which in oxides usually puts it 0.2 to 0.7 eV under the highest, and with nitrogen can put it further. Its conduction edge passes over up to as many empty levels that are spread over fewer than ten atoms.", "run_times": ["r²SCAN and HSE06 on the channel's crystal in our DFT code (4 atoms): 11 s on 16 vCPUs (Intel Xeon).", "melt, quench and vibrations of the glass with PET-MAD, 6 runs (112 atoms): 1,590 to 2,418 s each on 4 vCPUs (AMD EPYC, Intel Xeon).", "r²SCAN relaxation of the glass in our DFT code, 6 runs (112 atoms): 194 to 438 s each on 16 vCPUs (AMD EPYC, Intel Xeon).", "levels of the glass in our DFT code, once with HSE06 and twice with dielectric-dependent PBE0, 6 runs (112 atoms): 429 to 1,255 s each on 16 vCPUs (AMD EPYC, Intel Xeon).", "melt and quench of the insulator on the channel with PET-MAD, 10 runs (295 atoms): 761 to 1,491 s each on 16 vCPUs (AMD EPYC, Intel Xeon).", "r²SCAN relaxation of the stack in our DFT code, 10 runs (385 atoms): 508 to 1,031 s each on 16 vCPUs (AMD EPYC, Intel Xeon)."]}